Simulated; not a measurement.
{"formula": "Ba4Ni", "space_group": "Fdd2", "property": "magnetic moments under pressure", "method": {"name": "r²SCAN, from cells of slightly less and more volume with the shape and atoms relaxed, at 0 K", "program": "dft", "known_error": "In our tests of r²SCAN on three strongly magnetic metals, the net moment's fall with pressure was within 12% of the measured one in two of them, but three times too small in YFe₂, and in 29 crystals whose d ln m/d ln V was 1 or more, another meta-GGA found no magnetic order in half, and typically differed by a factor of two in the rest."}, "notes": ["The remaining notes are on the crystal's structure and ground state.", "r²SCAN can give a metal moments that are too large, or that the real one lacks, and can choose the wrong order."], "caution": "The crystal's structure or ground state is in some doubt; see the notes after the results.", "structure": {"cell": {"a": 14.879, "b": 15.287, "c": 9.21}, "sites": [["Ba", "16b", 0.1124, 0.0914, 0], ["Ba", "16b", 0.1111, 0.0951, 0.4767], ["Ni", "8a", 0, 0, 0.2269]], "relaxed_in": "r²SCAN", "starting_structure": "a calculated one from the Alexandria database"}, "values": {"log_moment_slope_with_log_volume": 0.26, "hydrostatic_bulk_modulus_GPa": 10.6}, "ground_state": {"method": "r²SCAN", "program": "dft", "energy_above_hull_meV_per_atom": 31, "magnetic_order": "ferromagnetic", "kind_of_order_is_decided_in_this_method": false}, "notes_on_the_results": {"notes": ["With 2% less and more volume (steps of 0.02 in ln V), and the shape and atoms relaxed, in the same magnetic order, the pressure changes by +0.22 and −0.21 GPa, which is a bulk modulus of 10.6 GPa. Each 1% of volume changes a by 0.33%, b by 0.31% and c by 0.36%.", "The integral of the spin density's size, which is 0.37 μB per atom, changes by −0.56% when squeezed and by +0.48% when stretched, so d ln m/d ln V is 0.26. The net moment changes by +0.015 and −0.015 μB per formula unit.", "The remaining notes are on the crystal's structure and ground state.", "The magnetic order is undecided, since no order with opposed spins was tried."]}, "run_times": {"this_property": ["r²SCAN relaxation in a fixed cell, 6 runs (10 atoms, 6×6×6 k-mesh, spin-polarised): from 53 s (1 step) to 7.5 min (3 steps) on 16 vCPUs, summing to 20 min."]}}